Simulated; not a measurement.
{"formula": "NbV2C2", "space_group": "R-3m", "property": "electric field gradients and quadrupole couplings", "method": {"name": "r²SCAN", "program": "dft", "known_error": "In our tests on 74 crystals, 83 quadrupole couplings of various elements lay typically 10% from the measured ones, and within 25% four times in five, though small ones can be far off."}, "notes": ["The gradients are for atoms at rest. Vzz is the tensor's principal value of largest size. A coupling is the size of eQVzz/h, for the isotope's tabulated quadrupole moment Q (Stone, IAEA, INDC(NDS)-0833, 2021)."], "caution": "Some of these results are doubtful; see the notes after them.", "values": {"sites": {"Nb": {"Vzz_1e21_V_per_m2": -1.22, "asymmetry": 0.0, "Vzz_axis": "along c", "isotope": "93Nb", "quadrupole_coupling_size_MHz": 9.48, "highest_NQR_line_MHz": 1.58}, "V": {"Vzz_1e21_V_per_m2": -1.07, "asymmetry": 0.0, "isotope": "51V", "quadrupole_coupling_size_MHz": 1.35, "highest_NQR_line_MHz": 0.289}, "C": {"Vzz_1e21_V_per_m2": 0.26, "asymmetry": 0.0}}}, "structure": {"cell": {"a": 3.022, "c": 21.097}, "sites": [["Nb", "3a", 0, 0, 0], ["V", "6c", 0, 0, 0.2196], ["C", "6c", 0, 0, 0.3995]], "relaxed_in": "r²SCAN", "starting_structure": "a calculated one from the Alexandria database"}, "ground_state": {"method": "r²SCAN", "program": "dft", "energy_above_hull_meV_per_atom": 63, "magnetic_order": "none"}, "notes_on_the_results": {"notes": ["By Löwdin's projections, Nb's d orbitals hold 4.09 electrons, and dxy + dx²−y² − (dxz + dyz)/2 − dz² is +0.03, with z along the axis of Vzz. These counts move charge from anions to cations, so they compare only between sites with like neighbours, and to about 0.03 electron. A positive imbalance makes Vzz more positive, but uneven p orbitals, which aren't counted, often outweigh it.", "At V and C, a coarser mesh of k-points may change the gradient by up to a quarter, or by 0.04 × 10²¹ V/m² where it is small."]}, "run_times": {"this_property": ["r²SCAN single point with electric field gradients (5 atoms, 7,744 k-points): 11 s on 16 vCPUs (AMD EPYC).", "r²SCAN single point with electric field gradients (5 atoms, 3,888 k-points): 12 s on 4 vCPUs (AMD EPYC).", "r²SCAN single point (5 atoms, 2,000 k-points): 10 s on 4 vCPUs (AMD EPYC).", "Together these used 4.4 vCPU-minutes."]}}